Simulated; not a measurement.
{"formula": "Bi2SiO5", "space_group": "Cmc2_1", "property": "point defect", "of": {"defect": "interstitial O"}, "method": {"name": "r²SCAN supercell at one k-point, searched from several starting structures in PBEsol, relaxed in VASP, given its energies by single points in our DFT code, corrected for its size, and set against HSE06's band edges", "program": "VASP 6.6.1 for the supercells' structures, with our DFT code for their energies, our DFT code for the band edges and the permittivity, and pydefect 0.10.1 for the correction", "known_error": "This sort of defect wasn't checked systematically, but donors' levels deeper than 0.1 eV were 0.4 eV from measured ones on average, and anion vacancies' 0.6 eV; formation energies were 0.5 eV off for Schottky and Frenkel pairs, nearly all in halides, and a like calculation of neutral oxygen vacancies was 0.8 eV off. All those tests but the oxygen vacancies' had VASP's energies for the supercells, and not our DFT code's. The cells weren't relaxed again in our DFT code, which would usually change the energies only slightly."}, "notes": ["Charges from +4 to −2 were calculated, in a supercell of 64 atoms whose images lie 9.7 Å apart. There, at one mean-value k-point, away from Γ, VASP relaxed 23 defect structures with PBEsol, and then, with r²SCAN, the best at each charge that the defect held. A relaxation stops, often at its first step in the second functional, once it is predicted to gain under 4 meV more in the first or 8 meV in the second, and that gain is counted. One that runs out of steps may have up to 50 meV left. The size correction (after Kumagai and Oba) uses a static permittivity of 16 to 46 by axis.", "The remaining notes are on the crystal's structure and ground state.", "With spin–orbit coupling a gap in r²SCAN is usually too narrow, so it needn't be nearer the real one than the gap without."], "structure": {"cell": {"a": 15.236, "b": 5.49, "c": 5.34}, "sites": [["Bi", "8b", 0.1654, 0.2186, 0], ["Si", "4a", 0, 0.3223, 0.4382], ["O", "4a", 0, 0.4777, 0.7036], ["O", "8b", 0.0909, 0.1741, 0.4179], ["O", "8b", 0.2512, 0.4864, 0.2248]], "relaxed_in": "r²SCAN", "starting_structure": "a calculated one from the Materials Project"}, "values": {"host_band_gap_eV": 4.02, "stable_charges": [3, 2, 0, -2], "further_charges_may_be_stable": true, "transition_levels": [{"charges": "+3/+2", "above_valence_band_eV": 0.52, "below_conduction_band_eV": 3.51}, {"charges": "+2/0", "above_valence_band_eV": 0.69, "below_conduction_band_eV": 3.33}, {"charges": "0/-2", "above_valence_band_eV": 1.67, "below_conduction_band_eV": 2.35}], "formation_energy_with_fermi_level_at_valence_band_top_eV": {"+3": 0.72, "+2": 1.24, "0": 2.62, "-2": 5.97}, "formation_energy_with_fermi_level_in_mid_gap_eV": 1.95, "growth_for_these_energies": {"favours_the_defect": "most", "chemical_potentials_from_elements_at_0_K_eV": {"O": -1.1}, "in_equilibrium_with": ["the phases into which the crystal would decompose, in its place", "O₂ gas at 1000 K and 1 bar"]}, "opposite_growth": {"chemical_potentials_from_elements_at_0_K_eV": {"O": -2.17}, "in_equilibrium_with": ["the phases into which the crystal would decompose, in its place", "elemental Bi", "solid Bi₄Si₃O₁₂ from the Materials Project"], "adds_to_formation_energy_eV": 1.07}, "unpaired_electrons": {"+3": 1, "+2": 0, "0": 0, "-2": 0}}, "ground_state": {"method": "r²SCAN", "program": "our DFT code", "energy_above_hull_meV_per_atom": 11, "magnetic_order": "none"}, "notes_on_the_results": {"notes": ["Aligned by the mean electrostatic potential, HSE06's valence-band top lies 0.55 eV below r²SCAN's, and its conduction-band bottom 0.20 eV above r²SCAN's, whose gap is 3.27 eV with the supercell's settings. These values leave out spin–orbit coupling, which narrows the ground state's gap by 0.35 eV. Unless it is said below, a deep level stays put while those edges move, so its depth changes by that edge's shift.", "The formation energies and levels are from single points in our DFT code with r²SCAN, at the same k-point, on the structures that VASP relaxed: the perfect cell's and the defect's at charges of +4, +3, +2, +1, 0, −1 and −2, and also as the trapped hole distorts it. The elements' energies are our DFT code's too, as the chemical potentials are. The structures, the spins, the orbitals that decide which states count and the relaxation that follows a capture are VASP's. So are r²SCAN's own gap and band edges above, and the energy by which the perfect crystal traps a carrier, which therefore compares only roughly with the energies here.", "The level (+2/0) is where those two charges cross, but the charge +1 may be stable between them, since its electron might trap itself in so polar a crystal, and no distortion that would trap it was calculated. The charge of 0 may not be stable at all, since the state at a charge of +1 may lie lower. The level (0/−2) takes more than one electron at once, but there the charge −1 lies 0.00 eV higher with its hole self-trapped (and its self-interaction taken out), so near that a negative U isn't shown.", "At a charge of −2, it has 1 Si at 1.66 Å and 1 Bi at 2.39 Å, and one O atom has moved 0.9 Å away from it. At a charge of 0, it has 1 O at 1.49 Å and 1 Si at 1.64 Å. At a charge of +2, it has 1 O at 1.46 Å. At a charge of +3, with one unpaired electron and 73% of the atoms' spin on three O, it has 2 O at 1.36 to 1.39 Å, and 2 Bi atoms have moved 0.6 to 0.8 Å away from it.", "These energies put the crystal 11 meV per atom above its competing phases of other formulas, which is within the functional's error, so it is taken as level with them, which narrows the chemical potentials' range or fixes them. From its element at 0 K, whatever else that would form, it costs 1.10 eV less.", "The following capture's numbers are only for information, and aren't settled, since one of its two states is never stable. At a charge of −1 the defect can capture an electron from the conduction-band bottom, which frees 2.35 eV. The atoms then move, by 7.1 amu^½ Å in mass-weighted distance, and give 1.39 eV to phonons, so the emission peaks at 0.96 eV. Of that relaxation, 0.41 eV is the correction for the cell's size, mostly for the ions' polarisation beyond it. The motion and its forces are only those within the cell. By the forces that set off that motion, the phonons' mean energy is 59 meV, and so the Huang–Rhys factor is 23. That makes the band 0.67 eV wide at half its height in the cold, and 0.75 eV at 300 K. The two states' parabolas cross 0.17 eV up, which is the classical barrier to capture without light. Any error in HSE06's gap passes into these energies. This capture is at the level (−1/−2), 1.67 eV above the valence-band top and 2.35 eV below the conduction-band bottom. That isn't among the levels above, since the state at a charge of −1 misses being stable by 0.00 eV where it comes nearest. In that state the hole traps itself. It is shared by two O, which close from 2.43 to 2.17 Å and hold 49% and 29% of its orbital. Stiff modes rule the phonons' mean energy, and far softer ones the atoms' motion, so that Huang–Rhys factor can't be trusted. In our tests in GaN, this method's emission peaks were 0.15 to 0.9 eV too low.", "These further numbers aren't settled. States at a charge of +4 and +1 aren't counted, since this method can't put a further, loosely held hole on the same footing as the trapped first one. If they are counted, then by r²SCAN's own states, at +4, +3, +2, +1, 0, −1 and −2, without the trapped one, (+4/+3) lies 0.11 eV above the valence-band top, and the metastable (+2/+1) lies 0.76 eV above the valence-band top.", "With the Fermi level at the valence-band top, the formation energy is 4.30 eV at a charge of −1. By these runs that charge is never stable.", "O₂ is taken as no richer than at 1000 K and 1 bar, and all else is at 0 K. With the Fermi level less than 1.04 eV below the conduction-band bottom its energy is below zero, so it would form until it had pushed the Fermi level back.", "The level (+3/+2) lies inside r²SCAN's own valence band, and would leave the gap if it moved with that edge to HSE06's. By this method, the last hole at a charge of +3 is bound hardly more deeply, if at all, than one that traps itself in the perfect crystal, which gains 0.32 eV with its self-interaction avoided. So it may belong or pass to the host, and that charge may not be stable. Each charge's spin was chosen in PBEsol, at a k-point that splits degenerate levels, so a higher one may be the true one. Only its likeliest places were calculated, so a lower one may have been missed. Only the nearest neighbours are listed, so longer bonds may be left out. In such a compound of Bi, HSE06's gap may be too wide as well as too narrow, and the levels' depths err with it. The edges' error also passes into the formation energies of charged states, and of those with a shallow or localised carrier.", "The remaining notes are on the crystal's structure and ground state.", "Without spin–orbit coupling, a wide gap in r²SCAN of an oxide of Bi is typically within about 10% of the measured edge of absorption."]}, "run_times": {"this_property": ["Our DFT code, HSE06 single point (16 atoms, 24 k-points): 20 s on 16 vCPUs (AMD EPYC).", "Our DFT code, r²SCAN single point with band energies, 2 runs (16 atoms, 100 k-points): 19 s (bands at 4 k-points) and 31 s (bands at 14 k-points) on 4 vCPUs.", "Our DFT code, r²SCAN DFPT Γ-point phonons, permittivity and Born charges with their ground state (16 atoms, 36 k-points, 36-point k-mesh for the density and further k-points of its own for the field's response): 72 s on 4 vCPUs (AMD EPYC 9R05).", "Our DFT code, r²SCAN DFPT Γ-point phonons with their ground state (16 atoms, 200 k-points): 54 s on 16 vCPUs (AMD EPYC).", "pydefect, finite-size charge corrections, 38 runs: 2 to 8 s each on 4 vCPUs, summing to 2.2 min.", "Our DFT code, r²SCAN single point, 9 runs (1 k-point): from 19 s (65 atoms, charged cell) to 55 s (65 atoms, spin-polarised, charged cell) on 4 vCPUs (Intel Xeon), summing to 4.5 min.", "Its runs, timed or not, include those on the perfect crystal, and any on an element, but not those behind its hull of competing phases."]}}